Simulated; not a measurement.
{"formula": "Ba3(BO3)(PO4)", "space_group": "P6_3mc", "property": "Seebeck coefficient against doping and temperature", "of": {"carriers": "holes"}, "method": {"name": "Boltzmann equation at a constant relaxation time, on r²SCAN's bands with spin–orbit coupling", "program": "The DFT code and BoltzTraP2 26.3.1", "known_error": "In our only tests with gaps over 1 eV in r²SCAN, on three oxides and TiCoSb, whose gaps reach 2.2 eV, it fell short of all 14 measured coefficients, typically by a third. Our checks add no k-points between the lines that a note describes, so a value can occasionally be off by several times what they show, above all where many bands cross near an edge, as in a supercell."}, "notes": ["Each mass is that of one parabolic band with as many holes and the same conductivity or Seebeck coefficient.", "While one sign of carrier conducts, the coefficient depends on how the relaxation time changes with energy, and not on its length. The second set of values has scattering in proportion to the density of states, which in doped crystals missed measurements by more, nearly always falling short, and sometimes had the wrong sign.", "The highest power factor is sought among the dopings of 10¹⁷ to 10²¹ per cm³ that give the coefficient the carriers' own sign, and leave the Fermi level within 0.5 eV of the gap.", "Doping only moves the Fermi level in the static crystal's bands, which is crude at 10²¹ per cm³. Phonon drag and polarons are left out, and whether the crystal can be so doped or so heated isn't calculated.", "The remaining notes are on the crystal's structure and ground state.", "The gap in r²SCAN is typically 20 to 30% too narrow, by our tests."], "caution": "Some of these results are doubtful; see the notes after them.", "structure": {"cell": {"a": 5.521, "c": 14.723}, "sites": [["Ba", "2a", 0, 0, 0], ["Ba", "2b", "1/3", "2/3", 0.1213], ["Ba", "2b", "1/3", "2/3", 0.8374], ["B", "2b", "1/3", "2/3", 0.4787], ["P", "2a", 0, 0, 0.2231], ["O", "2a", 0, 0, 0.3276], ["O", "6c", 0.1511, 0.8489, 0.6866], ["O", "6c", 0.4786, 0.5214, 0.478]], "relaxed_in": "r²SCAN", "starting_structure": "a calculated one from the Materials Project"}, "values": {"net_doping_per_cm3": [1e+18, 1e+19, 1e+20, 1e+21], "seebeck_coefficient_microvolt_per_K": {"300 K": [629, 431, 233, 57], "600 K": [689, 491, 292, 102], "900 K": [723, 524, 326, 130]}, "seebeck_coefficient_with_scattering_by_density_of_states_microvolt_per_K": {"300 K": [619, 421, 222, 41], "600 K": [671, 472, 274, 76], "900 K": [699, 501, 302, 101]}, "seebeck_coefficient_by_axis_microvolt_per_K": {"a": {"300 K": [629, 431, 233, 57], "600 K": [689, 491, 292, 101], "900 K": [723, 524, 326, 130]}, "c": {"300 K": [null, null, null, null], "600 K": [null, null, null, null], "900 K": [null, null, null, null]}}, "conductivity_over_relaxation_time_1e18_per_ohm_m_s": {"300 K": [0.012, 0.12, 1.2, 10], "600 K": [0.011, 0.11, 1.0, 8.9], "900 K": [0.009, 0.09, 0.89, 7.6]}, "conductivity_over_relaxation_time_by_axis_1e18_per_ohm_m_s": {"a": {"300 K": [0.018, 0.18, 1.8, 15], "600 K": [0.016, 0.16, 1.6, 13], "900 K": [0.013, 0.13, 1.3, 11]}, "c": {"300 K": [null, null, null, null], "600 K": [null, null, null, null], "900 K": [null, null, null, null]}}, "fermi_level_below_the_valence_band_top_eV": {"300 K": [-0.14, -0.08, -0.01, 0.11], "600 K": [-0.32, -0.2, -0.07, 0.1], "900 K": [-0.51, -0.33, -0.15, 0.07]}, "conductivity_mass_in_electron_masses": {"300 K": [2.3, 2.3, 2.4, 2.8], "600 K": [2.7, 2.7, 2.7, 3.2], "900 K": [3.1, 3.1, 3.2, 3.7]}, "seebeck_mass_in_electron_masses": {"300 K": [2.9, 2.9, 2.7, 1.9], "600 K": [2.3, 2.3, 2.2, 1.8], "900 K": [2.0, 2.0, 1.9, 1.7]}, "highest_power_factor_over_relaxation_time_1e10_W_per_m_K2_s": {"300 K": 7.2, "600 K": 12, "900 K": 15}, "doping_at_that_power_factor_per_cm3": {"300 K": 2e+20, "600 K": 4e+20, "900 K": 5e+20}, "seebeck_coefficient_at_that_power_factor_microvolt_per_K": {"300 K": 171, "600 K": 178, "900 K": 185}, "gap_of_these_bands_eV": 3.87}, "ground_state": {"method": "r²SCAN", "program": "dft", "energy_above_hull_meV_per_atom": 29, "magnetic_order": "none"}, "notes_on_the_results": {"notes": ["The bands have a gap of 3.87 eV, against a gap of 3.87 eV without spin–orbit coupling.", "The sums count the calculated bands' states within 1.2 eV of the band edges, with BoltzTraP2's limit on the Fermi function's argument (fd._FD_XMAX) set to 60. For the second set, our script finds the mean squared velocity at each energy in bins of 0.005 meV, on up to eight randomly shifted k-meshes.", "BoltzTraP2 interpolated the bands from 63 k-points that symmetry leaves distinct, and misses further points near the edges by about 1 meV. The crystal's lattice planes lie up to 14.7 Å apart, so each k-point near a band edge was put on a line of 12 across the zone, at right angles to those planes. As a check, the sums were repeated with lines of half as many, and with a Fourier series that is smoother from one line to the next, each time with other random shifts. That changes the given tables of Seebeck coefficients and conductivities by 3% or less, with a coefficient's size taken as at least 86 μV/K and at most 500. Any that it changes by over 5%, or doesn't give, is null, as is an axis's coefficient wherever its conductivity is. So is any mass or power factor that rests on one, or itself changes by over 10%, or whose best doping isn't settled.", "The values without an axis are for grains of all orientations side by side. It can conduct under 5% as well along c as it does at best, so the coefficient there is of little use."]}, "run_times": {"this_property": ["r²SCAN+SOC single point with band energies, 3 runs (24 atoms, 32 k-points): from 28 s (bands at 16 k-points) to 95 s (bands at 47 k-points) on 16 vCPUs, summing to 2.8 min.", "BoltzTraP2, band interpolation and Boltzmann transport, 3 runs (24 atoms, 28 bands): from 25 s (36 irreducible k-points) to 27 s (63 irreducible k-points) on 4 vCPUs (AMD EPYC), summing to 79 s.", "Together these used 50 vCPU-minutes."]}}